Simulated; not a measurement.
{"subject": "Diffusion of one C adatom on Al(111)", "series": ["Adatoms on Al(111), in which the adatom changes", "C adatoms on metals' close-packed faces, in which the substrate's metal changes"], "substrate": "The cell has Al₆₄ and one adatom, in 11.28 × 11.28 Å at 60°, and is 22.4 Å high. It was cut from the fcc crystal (a = 3.990 Å in r²SCAN+rVV10), with close-packed rows along x, and its lowest 32 atoms are held. The clean slab was relaxed in each semilocal method, also from one random shake, which found nothing lower by over 0.02 eV. No other reconstruction was tried, whatever the real face does.", "method": {"r²SCAN+rVV10": "Plane-wave PAW in the DFT code, with a cutoff of 450 eV (the middle of a smooth one), 3 × 3 k-points centred on Γ, Gaussian smearing of 0.15 eV extrapolated to zero, and a dipole correction. Sites and saddles were run without spin, unless a test of each found a lower magnetic state. Each site and saddle is converged to 0.03 eV/Å on DFT's own forces, and each saddle's DFT curvature along its path is negative or nearly zero, unless a doubt says otherwise. Forces had an SCF tolerance of 1e-6 eV an atom, which is looser than the default. Each energy had the default, and the program's search for lower electronic states.", "PBEsol": "Converged in the same way at its own lattice constant (+0.6%), with a cutoff of 420 eV. Its points began at r²SCAN+rVV10's, and it had no search of its own for other sites or paths.", "RPBE": "Converged in the same way at its own lattice constant (+1.9%), with a cutoff of 420 eV. Its points began at r²SCAN+rVV10's, and it had no search of its own for other sites or paths.", "search": "The learned potential PET-MAD-S v1.6.0, corrected to this case's 13 r²SCAN+rVV10 points, proposed the structures. From 6 unlike places it found 2 sites and traced 3 paths between sites. Exchange with the surface's atoms isn't covered. Every energy here is DFT's, but which sites a saddle joins, and the stability of each point in other directions, rest on that corrected potential.", "left_out": "The energies have no zero-point or thermal part, and no spin–orbit coupling. The cell is neutral, and the surface has no defects but those named."}, "known_errors": ["Against 87 measured barriers on flat faces, mostly of metals, r²SCAN+rVV10's median error is 26% (0.08 eV), more often too high than too low, which misses our mark of 20%. Between cases that share an adatom or a substrate and differ by over 0.1 eV, it has the right order in 169 of 186 pairs, with a mean error of 47% of the mean difference. The measurements have errors too, and those of different laboratories sometimes differ severalfold. On the 67 that all three have, the median errors are 25% in r²SCAN+rVV10, 26% in PBEsol and 19% in RPBE.", "Against 26 measured adsorption energies of metal atoms, nearly all on metals, r²SCAN+rVV10's median error is 26% (0.53 eV; always guessing the measured median gives 15%), and it binds too strongly in 21. That misses our mark of 10%.", "A harder search from other starts, begun on another potential, was made for 24 random cases of this sort. It changed none of 31 barriers by over 0.03 eV, and 2 more had a value in only one of the searches. Rearranged structures are only met by chance, and it met one over 0.1 eV below the usual search's lowest in 1 of those cases. In one its lowest site was 1.6 eV (20%) higher.", "In 15 random cases on flat metals, two more layers with a finer k-mesh and more vacuum changed barriers by a mean of 0.01 eV (2% of their mean size) and at most 0.03 eV, and adsorption energies by a mean of 0.04 eV (1% or less of their mean size) and at most 0.14 eV. In 1 case the larger cell gave no barrier. In one more the two cells' lowest sites were unlike structures, 2.8 eV apart.", "In 11 random cases on flat metals, a wider cell changed barriers by a mean of 0.01 eV (3% of their mean size) and at most 0.07 eV, and adsorption energies by a mean of 0.04 eV (1% of their mean size) and at most 0.11 eV. In one more the two cells' lowest sites were unlike structures, 1.1 eV apart."], "meanings": "An adsorption energy is from the clean slab and the free atom, and is negative where the atom binds. A barrier for hopping is the highest saddle on the lowest route that was found from the adatom's lowest site to a copy of it, less that site's energy. A structure counts as rearranged, and not as a site, if an atom of the slab has left its place, or if the adatom lies over 2 Å below where it would touch the slab from above (by covalent radii).", "energies_eV": {"barrier for hopping, in the easiest direction": {"r²SCAN+rVV10": 0.622, "PBEsol": 0.597, "RPBE": 0.551}, "adsorption energy": {"r²SCAN+rVV10": -6.594, "PBEsol": -7.128, "RPBE": -6.272}}, "agreement_between_methods": ["The barrier for hopping spans 0.071 eV among these 3 methods, or 12% of their mean size.", "The adsorption energy spans 0.856 eV among these 3 methods, or 13% of their mean size.", "They agree on the sign of each energy that more than one of them gives."], "rates_per_second": {"about": "At 25, 100, 250 and 400 °C, for crossing one copy of that saddle from the site that its barrier counts from, by transition-state theory with no tunnelling or recrossing. The prefactors haven't been checked against measurements, and an error of 0.1 eV in a barrier changes a rate 49-fold at 25 °C and 5.6-fold at 400 °C.", "hopping, in the easiest direction": {"prefactor": "6.2e12, 7.8e12, 1.1e13, 1.4e13 (assumed to be kT/h, so these rates may be tenfold off or more)", "r²SCAN+rVV10": "1.9e2, 3.1e4, 1.1e7, 3.1e8", "PBEsol": "5.0e2, 6.7e4, 1.9e7, 4.8e8", "RPBE": "3.0e3, 2.8e5, 5.4e7, 1.1e9", "fastest_over_slowest": "16, 9.1, 4.8, 3.4"}}, "routes_in_r²SCAN+rVV10": {"barrier for hopping, in the easiest direction": "Routes of this height span the whole plane. On the corrected potential one of them has 2 moves, of 1.8 and 1.8 Å, and advances by (1.4, 2.4) Å."}, "sites_and_saddles_in_r²SCAN+rVV10": {"lowest site": {"place": "an hcp hollow (above an atom of the second layer)", "nearest_neighbours_A": "3 Al at 1.91, 1 Al at 2.09", "height_over_the_clean_slab's_outermost_atom_A": 0.09, "most_displaced_atom_of_the_slab": "Al, by 0.31 Å", "adatom's_Hirshfeld_moment_muB": 0.0, "change_in_the_work_function_eV": -0.03, "atoms_around_the_adatom_A": "C 0.00 0.00 0.00; Al 1.65 0.95 0.01; Al -1.65 0.95 0.01; Al 0.00 -1.91 0.01; Al 0.00 0.00 -2.09; Al 0.00 3.36 -0.13; Al 2.91 -1.68 -0.13; Al -2.92 -1.68 -0.13; Al 2.81 0.01 -2.42; Al 1.41 2.43 -2.42; Al 1.40 -2.44 -2.42; Al -1.40 -2.44 -2.42; Al -1.42 2.43 -2.42; Al -2.82 0.01 -2.42"}, "saddle of the hop": {"energy_over_the_lowest_site_eV": 0.622, "place": "0.4 Å from a bridge", "nearest_neighbours_A": "2 Al at 1.89, 1 Al at 2.01", "height_over_the_clean_slab's_outermost_atom_A": 0.77, "most_displaced_atom_of_the_slab": "Al, by 0.31 Å", "adatom's_Hirshfeld_moment_muB": 0.0, "change_in_the_work_function_eV": 0.16, "adatom's_rough_share_of_the_motion_along_the_path": 0.48, "atoms_around_the_adatom_A": "C 0.00 0.00 0.00; Al 1.71 -0.37 -0.70; Al -1.71 -0.37 -0.70; Al 0.00 1.90 -0.65; Al 0.00 -2.61 -0.69; Al 0.00 -1.15 -3.08; Al 1.43 1.26 -3.08; Al -1.43 1.26 -3.08; Al 2.89 2.13 -0.82; Al -2.89 2.13 -0.82; Al -2.85 -2.85 -0.77; Al 2.85 -2.85 -0.77"}, "other site 1": {"energy_over_the_lowest_site_eV": 0.466, "place": "an fcc hollow (above no atom of the second layer)", "nearest_neighbours_A": "3 Al at 1.91", "height_over_the_clean_slab's_outermost_atom_A": 0.94, "most_displaced_atom_of_the_slab": "Al, by 0.18 Å", "adatom's_Hirshfeld_moment_muB": 0.0, "change_in_the_work_function_eV": 0.24, "atoms_around_the_adatom_A": "C 0.00 0.00 0.00; Al 0.00 1.74 -0.80; Al 1.50 -0.87 -0.80; Al -1.50 -0.87 -0.80; Al 2.88 1.66 -0.99; Al -2.88 1.66 -0.99; Al 0.00 -3.32 -0.99; Al 1.41 0.81 -3.23; Al 0.00 -1.63 -3.23; Al -1.41 0.81 -3.23"}}, "clean_surface": {"work_function_eV": {"r²SCAN+rVV10": 4.14, "PBEsol": 4.09, "RPBE": 3.94}}, "free_atom": {"moment_muB": {"r²SCAN+rVV10": 2.0, "PBEsol": 2.0, "RPBE": 2.0}}, "run_times": ["r²SCAN+rVV10 relaxation of a bulk metal in the DFT code (1 atoms): 7 s on 8 vCPUs (AMD EPYC).", "r²SCAN+rVV10 relaxation of a clean slab (64 atoms): 74 s on 16 vCPUs (AMD EPYC).", "search for sites and paths on the learned potential PET-MAD-S v1.6.0 (65 atoms): 169 s on 8 vCPUs (Intel Xeon).", "r²SCAN+rVV10 single points that steer the search in the DFT code, 3 runs (65 atoms): 38 to 145 s each on 16 vCPUs (AMD EPYC 9755, Intel Xeon).", "search for sites and paths on the learned potential PET-MAD-S v1.6.0, corrected to the DFT points so far, 4 runs (65 atoms): 183 to 408 s each on 8 vCPUs (AMD EPYC, Intel Xeon).", "r²SCAN+rVV10 points that settle a minimum, and its search for lower states, in the DFT code, 2 runs (65 atoms): 120 to 135 s each on 16 vCPUs (AMD EPYC, Intel Xeon).", "r²SCAN+rVV10 points that settle a saddle, and its search for lower states, in the DFT code (65 atoms): 394 s on 16 vCPUs (Intel Xeon).", "r²SCAN+rVV10 single point of a clean slab, with the search for lower states, in the DFT code (64 atoms): 85 s on 16 vCPUs (AMD EPYC).", "r²SCAN+rVV10 states of a free atom in the DFT code (1 atoms): 32 s on 8 vCPUs (AMD EPYC).", "PBEsol relaxation of a bulk metal in the DFT code (1 atoms): 5 s on 8 vCPUs (AMD EPYC).", "PBEsol relaxation of a clean slab, 2 runs (64 atoms): 7 to 40 s each on 16 vCPUs (AMD EPYC).", "PBEsol single point of a clean slab, with the search for lower states, in the DFT code (64 atoms): 60 s on 16 vCPUs (AMD EPYC).", "PBEsol states of a free atom in the DFT code (1 atoms): 39 s on 8 vCPUs (AMD EPYC).", "PBEsol points that settle a minimum, and its search for lower states, in the DFT code (65 atoms): 125 s on 16 vCPUs (Intel Xeon).", "PBEsol points that settle a saddle, and its search for lower states, in the DFT code (65 atoms): 97 s on 16 vCPUs (Intel Xeon).", "RPBE relaxation of a bulk metal in the DFT code (1 atoms): 6 s on 8 vCPUs (AMD EPYC).", "RPBE relaxation of a clean slab, 2 runs (64 atoms): 7 to 44 s each on 16 vCPUs (AMD EPYC).", "RPBE single point of a clean slab, with the search for lower states, in the DFT code (64 atoms): 57 s on 16 vCPUs (AMD EPYC).", "RPBE states of a free atom in the DFT code (1 atoms): 84 s on 8 vCPUs (AMD EPYC 9755).", "RPBE points that settle a minimum, and its search for lower states, in the DFT code (65 atoms): 66 s on 16 vCPUs (AMD EPYC).", "RPBE points that settle a saddle, and its search for lower states, in the DFT code (65 atoms): 130 s on 16 vCPUs (Intel Xeon)."]}